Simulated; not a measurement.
{"formula": "Li2IrO3", "space_group": "C2/m", "property": "relaxed structure and ground state", "method": {"name": "PBEsol", "program": "dft", "in_general": "The crystal is relaxed with density functional theory in a plane-wave PAW code, using PBEsol, a GGA functional, with spin. DFT starts from a learned potential's guess (PET-MAD or PET-OMat) where that lies near the starting structure, and from the starting structure too where the guess goes far. A few collinear magnetic orders are tried wherever a moment survives, and the relaxation keeps the starting symmetry unless such an order lowers it. All this is at 0 K, for perfectly ordered crystals, without zero-point energy, spin–orbit coupling, a Hubbard U or long-range dispersion forces.", "caveats": ["The ground state's runs didn't search the filling of the open d or f shell, so a state of lower energy, perhaps with a gap, may have been missed."]}, "values": {"volume_Å3_per_atom": 8.93, "density_g_per_cm3": 7.88, "formation_energy_eV_per_atom": -1.434, "band_gap_eV": 0.0, "magnetic_order": "antiferromagnetic", "net_spin_moment_μB_per_formula_unit": 0.0, "largest_atomic_spin_moment_μB": 0.43}, "structure": {"cell": {"a": 4.952, "b": 8.966, "c": 5.093, "beta": 108.62}, "sites": [["Li", "2a", 0, 0, 0], ["Li", "2d", 0, 0.5, 0.5], ["Li", "4g", 0, 0.3388, 0], ["Ir", "4h", 0, 0.1699, 0.5], ["O", "4i", 0.2268, 0, 0.7251], ["O", "8j", 0.2507, 0.1687, 0.2577]], "relaxed_in": "PBEsol", "starting_structure": "a calculated one from the Open Quantum Materials Database", "before_relaxation": {"space_group": "C2/m", "cell": {"a": 5.083, "b": 8.891, "c": 5.096, "beta": 109.39}, "sites": [["Li", "2a", 0, 0, 0], ["Li", "2d", 0, 0.5, 0.5], ["Li", "4g", 0, 0.3411, 0], ["Ir", "4h", 0, 0.1682, 0.5], ["O", "4i", 0.2366, 0, 0.7368], ["O", "8j", 0.2483, 0.1704, 0.2579]]}}, "notes_on_the_results": {"notes": ["Relaxed Li₂IrO₃: space group C2/m, 12 atoms in the primitive cell, 8.93 Å³ per atom, 7.88 g/cm³", "Neighbours: Li1 has 6 O (2 at 2.06 and 4 at 2.12 Å) [LiO₆ octahedron, angles 85 to 95°]. Li2 has 6 O (2 at 2.03 and 4 at 2.09 Å) [LiO₆ octahedron]. Li3 has 6 O (2 at 2.07, 2 at 2.13 and 2 at 2.16 Å) [LiO₆ octahedron, angles 86 to 96°]. Ir has 6 O (2 at 2.01, 2 at 2.02 and 2 at 2.04 Å) [IrO₆ octahedron, angles 82 to 94°]. O1 has 2 Ir at 2.02 Å and 4 Li (1 at 2.03, 1 at 2.06 and 2 at 2.16 Å). O2 has 2 Ir at 2.01 and 2.04 Å and 4 Li at 2.07 to 2.13 Å. The shortest Ir–Ir distance is 2.86 Å, Li–Li 2.87 Å and Li–Ir 2.91 Å.", "Formation energy: −1.434 eV per atom, from bcc Li (space group Im-3m), fcc Ir (space group Fm-3m) and O₂ molecules.", "Magnetism: undecided, since the lowest states are too close to rank with confidence. One has a net moment of 0.9 μB per formula unit, and the results here are for another, which is antiferromagnetic, with no net moment. Spins are parallel out to 2.86 Å, and opposed in all of the Ir–Ir pairs at 3.05 Å. The moments within atomic spheres, whose radii are about 0.4 of each atom's shortest bond and so grow with it, are Ir ±0.43, O2 ±0.07 μB.", "This is the lowest state found from 14 collinear starts. On the structure relaxed from parallel spins, rougher runs with fewer k-points give the states these energies in meV per Ir, by the share of Ir–Ir pairs that are opposed: none at 2.89 Å, none at 3.01 Å and half at 5.11 Å, −1.6; parallel, 0; none at 2.89 Å, all at 3.01 Å and half at 5.11 Å, +3.5; this order (none at 2.89 Å, all at 3.01 Å and all at 5.11 Å), +3.5. With each relaxed and with the full k-points, this state lies 1.8 meV per Ir below parallel spins. The order that is lowest in the list ends 0.4 meV per Ir above this one. The list leaves out further states, from +16.5 up.", "Band gap (PBEsol): none, or under 0.05 eV, as the valence and conduction bands touch or nearly do. The density of states at the Fermi level, averaged over about 0.1 eV, is 0.30 per eV per atom."]}, "run_times": {"this_calculation": ["PBEsol single point, 4 runs (12 atoms): from 4 s (192 k-points, light settings) to 18 s (192 k-points, spin-polarised, light settings) on 4 vCPUs, summing to 37 s.", "PBEsol single point, 14 runs (spin-polarised): from 5 s (24 atoms, 96 k-points, light settings) to 20 s (48 atoms, 48 k-points, light settings) on 16 vCPUs, summing to 2.0 min.", "PBEsol relaxation, 2 runs (spin-polarised, 7 steps): 12 s (24 atoms, 196 k-points) and 31 s (12 atoms, 360 k-points) on 16 vCPUs.", "PBEsol single point (12 atoms, 192 k-points, spin-polarised, light settings): 60 s on 4 vCPUs (Intel Xeon).", "PBEsol single point (12 atoms, 192 k-points, spin-polarised, light settings): 15 s on 16 vCPUs (AMD EPYC).", "PBEsol single point with band energies (24 atoms, 432 k-points, bands at 326 k-points, spin-polarised): 53 s on 16 vCPUs (Intel Xeon).", "Together these used 69 vCPU-minutes."]}}